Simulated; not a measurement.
{"formula": "SrSeS2", "space_group": "C2/c", "property": "relaxed structure and formation energy", "method": {"name": "r²SCAN+rVV10", "program": "dft"}, "notes": ["DFT took every step of the relaxation. No distortion of lower symmetry was looked for, except any that an order of spins or orbitals brings, so the crystal may be unstable against one.", "The hull is built from a list of measured and predicted phases of these elements, in the same method. Most of those were relaxed by a learned potential and then loosely by DFT, which in a few left the potential's cell as it was.", "The formation energy is relative to fcc Sr (ferromagnetic in r²SCAN+rVV10, unlike the real metal; the moments lower that metal by about 8 meV per Sr atom), trigonal Se and orthorhombic S₈.", "Our list of phases has no other structure of this formula, so none was compared."], "caution": "Some of these results are doubtful; see the notes after them.", "structure": {"cell": {"a": 8.299, "b": 7.421, "c": 8.26, "beta": 120.19}, "sites": [["Sr", "4e", 0, 0.1182, 0.25], ["Se", "4e", 0, 0.6009, 0.25], ["S", "8f", 0.1445, 0.2078, 0.6567]], "relaxed_in": "r²SCAN+rVV10", "before_relaxation": {"source": "a calculated one from the Alexandria database", "space_group": "C2/c", "cell": {"a": 8.308, "b": 7.624, "c": 8.329, "beta": 115.33}, "sites": [["Sr", "4e", 0, 0.1322, 0.25], ["Se", "4e", 0, 0.6259, 0.25], ["S", "8f", 0.1502, 0.1887, 0.6533]]}}, "values": {"formation_energy_eV_per_atom": -1.145, "energy_above_hull_meV_per_atom": 99, "cohesive_energy_eV_per_atom": 3.85, "band_gap_eV": 0.93, "gap_is_direct": false, "least_direct_gap_eV": 0.95, "density_g_per_cm3": 3.49, "volume_Å3_per_atom": 27.48, "magnetic_order": "none", "dimensions_of_bonding": 3, "is_polar": false, "nearest_neighbours_Å": {"Se–S": 2.23, "Sr–S": 2.95}, "neighbours": {"Sr": "6 S (2 at 2.95, 2 at 2.97 and 2 at 3.02 Å) and 1 Se at 3.58 Å [1 more Se at 3.84 Å]", "Se": "2 S at 2.23 Å (101° apart) and 1 Sr at 3.58 Å", "S": "1 Se at 2.23 Å and 3 Sr (1 at 2.95, 1 at 2.97 and 1 at 3.02 Å)"}, "lowest_mixture_of_other_formulas": [{"formula": "SrS", "space_group": "Fm-3m", "share_of_atoms": 0.5, "formation_energy_eV_per_atom": -2.489, "structure_is_from": "the Materials Project"}, {"formula": "S", "share_of_atoms": 0.25}, {"formula": "Se", "share_of_atoms": 0.25}], "energy_above_that_mixture_meV_per_atom": 99, "lower_form_from_a_second_start": {"space_group": "C2/c", "cell": {"a": 7.442, "b": 9.022, "c": 9.002, "beta": 132.96}, "sites": [["Sr", "4e", 0, 0.0731, 0.25], ["Se", "4e", 0, 0.4881, 0.25], ["S", "8f", 0.1996, 0.1622, 0.6611]]}}, "notes_on_the_results": {"notes": ["In a separate calculation of its elastic constants at 0 K, a strain lowered the structure's energy, so it came out mechanically unstable. These values are for it undistorted.", "Through its 6 S, Sr shares edges with 4 Sr, and corners with 4 Sr (Sr–S–Sr 140°). That count leaves out Se.", "Started from a learned potential's guess instead, DFT relaxes the crystal into another form, with space group C2/c and 27.64 Å³ per atom, which is 21 meV per atom lower, and which the energy above the hull doesn't count.", "Neighbours in that form: Sr has 6 S (2 at 2.98, 2 at 3.00 and 2 at 3.01 Å) and 2 Se at 3.40 Å [3 more Se at 3.74 to 3.80 Å]. Se has 2 S at 2.24 Å (106° apart) and 2 Sr at 3.40 Å. S has 1 Se at 2.24 Å and 3 Sr (1 at 2.98, 1 at 3.00 and 1 at 3.01 Å).", "The other values and the later notes are of the crystal, and not of that form.", "No moments survive from a start with parallel spins.", "The band gap is indirect, from the zone-boundary point k = (0.5, 0.5, 0) to the zone-boundary point k = (0, 1, 0). The least direct gap lies at the zone-boundary point k = (0, 1, 0). Here k is in the reciprocal axes of the conventional cell.", "At its size, the gap in r²SCAN+rVV10 is typically 20 to 40% too narrow, by our tests, and can be under half the real one."], "on_the_method": {"known_error": "On compounds with a large volume per atom in our tests, it missed measured formation enthalpies by 0.06 eV per atom and volumes by 1.7% on average. Its competing phases and elements may have used any of our builds. Put on one zero, their energies agreed within 0.13 meV per atom in nine of ten, but about one magnetic run in fifty ended in another state."}}, "run_times": {"relaxation_and_ground_state": ["The learned potential PET-MAD, first guess at the structure, which DFT may not use (8 atoms): 17 s on 4 vCPUs (AMD EPYC).", "r²SCAN+rVV10 single point, 4 runs (8 atoms): from 10 s (36 k-points, spin-polarised) to 16 s (180 k-points) on 4 vCPUs (AMD EPYC), summing to 53 s.", "r²SCAN+rVV10 relaxation, 5 runs (8 atoms): from 9 s (32 k-points, 2 steps) to 17 s (30 k-points, 8 steps) on 4 vCPUs (AMD EPYC), summing to 61 s.", "r²SCAN+rVV10 single point with band energies (8 atoms, 45 k-points, bands at 80 k-points): 7 s on 16 vCPUs (AMD EPYC).", "r²SCAN+rVV10 single point with band energies (8 atoms, 45 k-points, bands at 12 k-points): 8 s on 4 vCPUs (AMD EPYC).", "Together these used 11 vCPU-minutes."]}}